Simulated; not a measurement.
{"formula": "LaCo4Ga", "space_group": "P6/mmm", "property": "altermagnetism and spin splitting", "method": {"name": "r²SCAN", "program": "dft", "known_error": "Its classing of a given order agreed with a second analysis for all 137 antiferromagnets in our tests, so it is as sure as the calculated order and structure."}, "notes": ["The remaining notes are on the crystal's structure and ground state.", "r²SCAN puts the magnetic metals Cr, Fe and Co too low in energy beside many of their compounds, so one that has been made can seem unstable, most of all where that element is among its competing phases.", "r²SCAN can give a metal moments that are too large, or that the real one lacks, and can choose the wrong order."], "caution": "The crystal's structure or ground state is in some doubt; see the notes after the results.", "values": {"is_altermagnet": false, "largest_spin_moment_within_a_sphere_μB": 1.78}, "measured": ["Measured on LaCo4Ga (alloy, P6/mmm): ordered moment 0.6 μB (for Co, 293 K, neutron powder diffraction)."], "structure": {"cell": {"a": 8.954, "c": 3.956}, "sites": [["La", "1a", 0, 0, 0], ["La", "2c", "1/3", "2/3", 0], ["Co", "6j", 0.3122, 0, 0], ["Co", "6m", 0.165, 0.33, 0.5], ["Ga", "3g", 0.5, 0, 0.5]], "relaxed_in": "r²SCAN", "starting_structure": "a guess, made by putting other elements into another crystal's structure, and relaxing or resizing it with learned potentials"}, "ground_state": {"method": "r²SCAN", "program": "dft", "energy_above_hull_meV_per_atom": 96, "magnetic_order": "antiferromagnetic"}, "notes_on_the_results": {"notes": ["In the calculated order, spins are parallel out to 2.80 Å, and opposed in 2/3 of the Co1–Co1 pairs at 3.36 Å and in none at 3.96 Å. An element's sites are numbered as they come in the structure. The real crystal's pattern can be another.", "It isn't an altermagnet, since a translation takes one spin's atoms to the other's, which makes the two spins' bands the same at every k-point. None of the orders that were searched is one.", "The remaining notes are on the crystal's structure and ground state.", "Learned potentials relaxed some other structures of this formula and put them higher, and DFT didn't calculate them, so one may still be lower.", "In its magnetic order, a distortion strains the crystal by up to 0.2%, which is averaged out in the structure that is given."]}}